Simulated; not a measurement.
{"formula": "ScGa3N4", "space_group": "Cm", "property": "barrier to an ion's migration", "of": {"ion": "Sc", "charge": 3, "mechanism": "vacancy", "path": "the easiest"}, "method": {"name": "r²SCAN in a supercell, on paths from nudged elastic bands in the learned potential PET-MAD", "program": "The DFT code, with UPET 0.3.1 and ASE 3.30 for the paths"}, "notes": ["The barrier is the least energy, above the lowest form of one isolated vacancy, at which the hops that were found join into an endless path. The energy to make the vacancy, its binding to other defects, and zero-point motion are left out.", "The supercell has 64 atoms and repeats every 8.6 Å, with the crystal's lattice held. The vacancy is made by removing Sc³⁺, against a uniform background charge, so no polaron goes with it. A real vacancy may take a lower charge than that.", "The potential's own values come from structures that the learned potential PET-MAD relaxed and DFT didn't. The potential was trained on r²SCAN, and has no notion of charge.", "Within one search, any second potential only recalculates the energies, with no atom moved, and its figures aren't given here.", "Fixed settings of the search for hops, unless a run says otherwise: BFGS relaxes the defect's forms to 0.015 eV/Å or for 150 steps, whichever comes first. A band starts with 5 to 9 images between its ends, and has springs of 1 eV/Å² and the improved tangent. FIRE moves it to 0.3 eV/Å or for 25 steps, and then, with its top image climbing and looser limits for the others, to 0.04 eV/Å or for 80 steps. A band that passes a resting place is split there. A top image that hasn't settled is then moved on its own, by BFGS. A hop is given up if its ends relax to other places, if over 0.12 eV/Å is left on its top image, or if an atom jumps over 2.2 Å between images. In a larger cell BFGS relaxes each form and saddle to 0.01 eV/Å or for 110 steps, with a saddle kept from moving along its band. Any band still running 120 minutes into the search is stopped, and so is any relaxation at 180 minutes.", "Fixed settings of DFT's correction of a hop: it takes up to 10 quasi-Newton steps, which start from the potential's force constants and move no atom over 0.2 Å. They end once the next is predicted to change the energy by under 0.02 eV, or 0.06 after the last that is allowed, and that change is added. A saddle whose first forces reach 0.15 eV/Å (rms) is also tested by a step off it, if any step is left.", "The remaining notes are on the crystal's structure and ground state.", "The gap in r²SCAN is typically 20 to 30% too narrow, by our tests."], "caution": "Some of these results are doubtful; see the notes after them.", "structure": {"cell": {"a": 11.922, "b": 3.263, "c": 5.664, "beta": 118.33}, "sites": [["Sc", "2a", 0, 0, 0], ["Ga", "2a", 0.2433, 0, 0.9038], ["Ga", "2a", 0.4974, 0, 0.4916], ["Ga", "2a", 0.7493, 0, 0.4161], ["N", "2a", 0.057, 0, 0.7067], ["N", "2a", 0.3067, 0, 0.3015], ["N", "2a", 0.5645, 0, 0.242], ["N", "2a", 0.8014, 0, 0.8011]], "relaxed_in": "r²SCAN", "starting_structure": "an ordered model of a disordered alloy, made by putting other elements into a structure from the Materials Project or the Crystallography Open Database and relaxing it with the learned potential PET-OMat"}, "values": {"barrier_eV": 0.96, "path_crosses_the_crystal": "along b", "hops_calculated_in_DFT": [{"between": "two Sc sites", "length_Å": 3.26, "direction": "along b", "saddle_above_the_lowest_form_eV": 0.96}], "neighbours_of_the_moving_ion": {"at_the_limiting_saddle": "3 N at 1.90 to 2.14 Å and 5 Ga at 2.79 to 3.22 Å", "nearest_other_atom_there": "N at 2.82 Å", "nearest_N_there_had_they_not_moved": "1.73 to 2.14 Å", "nearest_N_when_it_is_on_its_lattice_site": "4 at 2.03 to 2.08 Å"}, "by_the_learned_potential_alone": {"barrier_without_size_correction_eV": null, "energies_along_the_limiting_hop_without_size_correction_eV": [0.0, 0.14, 0.76, 1.03, 0.81, 1.02, 0.75, 0.13, 0.0], "limiting_hop_bows_by_Å": 0.6}}, "ground_state": {"method": "r²SCAN", "program": "dft", "energy_above_hull_meV_per_atom": 135, "magnetic_order": "none"}, "notes_on_the_results": {"notes": ["The barrier isn't corrected for the strain between the defect and its periodic copies, which is often worth 0.1 eV. The potential's correction, from a cell of 320 atoms (16.8 Å), wasn't applied, since its energies, on structures that it relaxed and DFT didn't, shift there against each other by up to 0.19 eV, which is more than strain would explain, so the cell's size may matter more than usual. By a sum over point charges, the charge's interaction with its copies makes the barrier too high by about 1.9 eV divided by the static permittivity, which wasn't calculated.", "In the potential, and before any correction for the cell's size, the limiting hop has a resting place on the way, 0.23 eV below the saddle.", "On the potential's vacancy and saddle, r²SCAN found forces of 0.61 eV/Å (rms). Relaxing them in r²SCAN moved atoms by up to 0.11 Å. That took 3 steps for the vacancy and 3 steps for the saddle.", "No barrier is given for all three directions, since Sc's sites don't join up in all three directions by hops of up to 6.1 Å, the longest that the search follows.", "The potential's own barrier has no value, since the top of a hop that may decide the barrier changes from 1.03 to 0.84 eV between supercells of 64 and 320 atoms. Taken as they stand, its energies give 1.03 eV in this supercell.", "The search follows a limited number of forms and hops, and can miss a lower path. Of 2 candidate hops, 1 was followed to a saddle."]}, "run_times": {"this_property": ["The learned potential PET-MAD, relaxations and nudged elastic bands for a vacancy's hops (63 atoms, at least 1 path, minima and saddles relaxed again with 319 atoms): 2.9 min on 16 vCPUs (AMD EPYC).", "The learned potential PET-MAD, finite-difference Hessian to precondition DFT's steps, 2 runs (63 atoms): 33 to 36 s each on 4 vCPUs (Intel Xeon).", "r²SCAN single point, 9 runs (63 atoms, 1 k-point, charged cell): 12 to 19 s each on 4 vCPUs (AMD EPYC), summing to 2.3 min.", "Together these used 59 vCPU-minutes."]}}